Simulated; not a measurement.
{"formula": "K2ThSeS2", "space_group": "C2/m", "property": "point defect", "of": {"defect": "Ba on K's site", "site": ["K", "2d", 0, 0.5, 0.5]}, "method": {"name": "r²SCAN+rVV10 supercell at one k-point, searched from several starting structures in PBEsol, corrected for its size, and set against HSE06's band edges", "program": "VASP 6.6.1, with our DFT code for the band edges and the permittivity, and pydefect 0.10.1 for the correction"}, "notes": ["Charges from +1 to −3 were calculated, in a supercell of 48 atoms whose images lie 11.7 Å apart. There, at one mean-value k-point, away from Γ, VASP relaxed 22 defect structures with PBEsol, and then, with r²SCAN+rVV10, the best at each charge that the defect held. A relaxation stops, often at its first step in the second functional, once it is predicted to gain under 4 meV more in the first or 8 meV in the second, and that gain is counted. One that runs out of steps may have up to 50 meV left. The size correction (after Kumagai and Oba) uses a static permittivity of 7.9 to 12.6 by axis. Of three sites it is on the one that is lowest at a charge of +1, by 0.13 and 0.18 eV in PBEsol. Its other charges were started only there, and on another site its levels may differ.", "The remaining notes are on the crystal's structure and ground state.", "The gap in r²SCAN+rVV10 is typically 20 to 30% too narrow, by our tests."], "caution": "Some of these results are doubtful; see the notes after them.", "structure": {"cell": {"a": 7.461, "b": 12.997, "c": 7.827, "beta": 109.2}, "sites": [["K", "2a", 0, 0, 0], ["K", "2d", 0, 0.5, 0.5], ["K", "4g", 0, 0.3378, 0], ["Th", "4h", 0, 0.1721, 0.5], ["Se", "4i", 0.2124, 0, 0.7196], ["S", "8j", 0.2424, 0.1845, 0.291]], "relaxed_in": "r²SCAN+rVV10", "starting_structure": "a calculated one, made by putting other elements into a structure from the Materials Project or the Crystallography Open Database and relaxing it with the learned potential PET-OMat"}, "values": {"host_band_gap_eV": 3.66, "stable_charges": [1, 0], "further_charges_may_be_stable": true, "transition_levels": [{"charges": "+1/0", "above_valence_band_eV": null, "below_conduction_band_eV": null}], "formation_energy_with_fermi_level_at_valence_band_top_eV": {"+1": -2.46, "0": null}, "formation_energy_with_fermi_level_in_mid_gap_eV": -0.63, "growth_for_these_energies": {"favours_the_defect": "most", "chemical_potentials_from_elements_at_0_K_eV": {"Ba": -1.44, "K": -0.26}, "in_equilibrium_with": ["the phases into which the crystal would decompose, in its place", "solid K₂ThS₃ from Alexandria", "solid K₂ThSe₃ from Alexandria", "solid BaSe from the Materials Project", "solid ThS from the Materials Project"]}, "unpaired_electrons": {"+1": 0, "0": 1}}, "ground_state": {"method": "r²SCAN+rVV10", "program": "our DFT code", "energy_above_hull_meV_per_atom": 6, "magnetic_order": "none"}, "notes_on_the_results": {"notes": ["Aligned by the mean electrostatic potential, HSE06's valence-band top lies 0.32 eV below r²SCAN+rVV10's, and its conduction-band bottom 0.20 eV above r²SCAN+rVV10's, whose gap is 3.15 eV with the supercell's settings. These values leave out spin–orbit coupling, which narrows the ground state's gap by 0.06 eV. Unless it is said below, a deep level stays put while those edges move, so its depth changes by that edge's shift.", "It isn't known whether the defect can turn negative.", "At a charge of +1, it has 4 S at 3.15 Å and 2 Se at 3.18 Å, where K had 2 Se at 3.16 Å and 4 S at 3.17 Å. At a charge of 0 the defect has the localised electron. It is shared by two Th, which close from 4.41 to 4.22 Å and hold 30% and 27% of its orbital.", "These energies put the crystal 6 meV per atom above its competing phases of other formulas, which is within the functional's error, so it is taken as level with them, which narrows the chemical potentials' range or fixes them.", "The following capture's numbers are only for information, and aren't settled, since the energy of one of its two charges isn't. At a charge of 0 the defect can capture a hole from the valence-band top, which frees 3.19 eV. The atoms then move, by 3.0 amu^½ Å in mass-weighted distance, and give 0.53 eV to phonons, so the emission peaks at 2.66 eV. Of that relaxation, 0.23 eV is the correction for the cell's size, mostly for the ions' polarisation beyond it. The motion and its forces are only those within the cell. By the forces that set off that motion, the phonons' mean energy is 25 meV, and so the Huang–Rhys factor is 21. That makes the band 0.27 eV wide at half its height in the cold, and 0.40 eV at 300 K. The two states' parabolas cross 3.4 eV up, which is the classical barrier to capture without light. Any error in HSE06's gap passes into these energies.", "Much of the conduction-band bottom lies on Th, whose 5f levels r²SCAN+rVV10 misplaces, so the defect's levels are less sure than usual. At a charge of −1 the extra electrons spread widely from each of the search's usual starting structures that settled in PBEsol, whose conduction band lies too low. So four distorted starting structures were relaxed again at a k-point where that band lies 0.27 eV higher. None gave a settled structure with those electrons localised in the gap. A DX centre isn't ruled out.", "At a charge of 0 the electron is loosely trapped. In our tests such ones came out up to 1.1 eV deeper than in HSE06, so that charge's energy and levels aren't settled.", "These numbers aren't settled, and are only for information. With the Fermi level at the valence-band top, the formation energy came out at 0.73 eV at a charge of 0. A localised carrier's energy is from an orbital of the distorted cell without it, and moves with its band edge from r²SCAN to HSE06. Counted from the valence-band top, the runs put the level (+1/0) at 3.19 eV.", "With the Fermi level less than 2.46 eV above the valence-band top its energy is below zero, so it would form until it had pushed the Fermi level back.", "Only the nearest neighbours are listed, so longer bonds may be left out. HSE06 often makes so wide a gap too narrow, by a few tenths of an eV or, in the widest, by over 2 eV, so levels may lie further from one edge or both than is given, and one just inside the true gap may be missed. The edges' error also passes into the formation energies of charged states, and of those with a shallow or localised carrier."], "on_the_method": {"known_error": "Twenty donors' levels were 0.15 eV from measured ones on average, but the seven deeper than 0.1 eV were 0.4 off and the worst 1.4; formation energies were 0.5 eV off for Schottky and Frenkel pairs, nearly all in halides, and a like calculation of neutral oxygen vacancies was 0.8 eV off."}}, "run_times": {"this_property": ["Our DFT code, r²SCAN single point, 2 runs (12 atoms): 9 s (3×3×3 k-mesh) and 28 s (108 k-points) on 4 vCPUs (Intel Xeon).", "Our DFT code, r²SCAN single point with band energies (12 atoms, 3×3×3 k-mesh, bands at 69 k-points): 14 s on 16 vCPUs (Intel Xeon).", "Our DFT code, r²SCAN single point with band energies, 2 runs (12 atoms): 16 s (3×3×3 k-mesh, bands at 10 k-points) and 23 s (4×4×4 k-mesh, bands at 4 k-points) on 4 vCPUs (Intel Xeon).", "Our DFT code, HSE06 single point with band energies (12 atoms, 20 k-points, bands at 1 k-point): 59 s on 16 vCPUs (Intel Xeon).", "Our DFT code, r²SCAN DFPT Γ-point phonons, permittivity and Born charges with their ground state (12 atoms, 3×3×3 k-mesh, further k-points of its own for the field's response): 19 s on 16 vCPUs (AMD EPYC).", "pydefect, finite-size charge corrections, 31 runs: 2 to 4 s each on 4 vCPUs, summing to 79 s.", "Its runs, timed or not, include those on the perfect crystal, and any on an element, but not those behind its hull of competing phases."]}}